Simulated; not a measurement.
{"formula": "Sr2CoTiO6", "space_group": "P4/mmm", "property": "Bader charges", "method": {"name": "r²SCAN+U (U = 2.3 eV on Co and 1.4 eV on Ti), with Bader's analysis of the density", "program": "our DFT code", "known_error": "In our tests on over 100 crystals, our DFT code's and VASP's mean charges of an element differed by 0.01 e in the median, and by about 0.3 e at most, in perchlorates, where our DFT code's match a calculation with all the electrons."}, "notes": ["Sites are numbered by element in the order of the structure's list, and are given only where an element's atoms differ by 0.05 e or more.", "A Bader charge is not an oxidation state: in a salt it's usually smaller, and in an alloy it also counts how the atoms share the space.", "Our own script averages the atoms' charges, and gives any maximum of the density on a bond between two like atoms of a non-metal or metalloid to those atoms.", "Electrons between the atoms, as in an electride, count as an atom's unless the density has a maximum there.", "The remaining notes are on the crystal's structure and ground state.", "r²SCAN+U can choose the wrong magnetic order, or give one to a crystal that really has none."], "caution": "The crystal's structure or ground state is in some doubt; see the notes after the results.", "structure": {"cell": {"a": 3.906, "c": 7.613}, "sites": [["Sr", "2g", 0, 0, 0.2383], ["Co", "1c", 0.5, 0.5, 0], ["Ti", "1d", 0.5, 0.5, 0.5], ["O", "2e", 0, 0.5, 0.5], ["O", "2f", 0, 0.5, 0], ["O", "2h", 0.5, 0.5, 0.2437]], "relaxed_in": "r²SCAN+U (U = 2.3 eV on Co and 1.4 eV on Ti)", "starting_structure": "a guess, made by putting other elements into a known structure and scaling its cell"}, "values": {"mean_charges_e": {"Sr": 1.63, "Co": 1.78, "Ti": 2.37, "O": -1.24}, "charges_of_unlike_sites_e": {"O1": -1.32, "O2": -1.18, "O3": -1.21}, "mean_basin_volumes_Å3": {"Sr": 15.2, "Co": 6.8, "Ti": 6.6, "O": 12.0}}, "ground_state": {"method": "r²SCAN+U", "program": "our DFT code", "energy_above_hull_meV_per_atom": 48, "magnetic_order": "ferromagnetic"}, "notes_on_the_results": {"notes": ["The remaining notes are on the crystal's structure and ground state.", "The Co ions lie on a symmetry axis and, by a rough count from the net moment, may have their d level partly filled, and no run started from a Jahn–Teller distortion that alternates from ion to ion. So r²SCAN+U could have missed a gap that needs such a distortion, or an order of the orbitals or charges.", "The crystal comes out as a metal with its U, which suits insulators: a U favours moments, and an order of charges or orbitals that would open a gap can be missed."]}, "run_times": {"this_property": ["Our DFT code, r²SCAN+U single point with Bader charges (10 atoms, 784 k-points, spin-polarised): 52 s on 4 vCPUs (Intel Xeon)."]}}